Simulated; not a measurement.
{"formula": "YScMg2Ag4", "space_group": "R-3m", "property": "surface energy and work function", "of": {"face": "(1 0 -1 1)", "termination": "half a plane of Y, with Ag at 0.52 Å beneath it as cut"}, "method": {"name": "r²SCAN on a slab", "program": "dft"}, "notes": ["The cut leaves half of one plane on each side, and a face that ends in a whole plane can have very different values.", "The cut breaks 15.4 Mg–Ag (2.93 to 2.96 Å), 10.3 Ag–Ag (3.34 to 3.38 Å), 10.3 Y–Ag (3.00 to 3.05 Å), 7.7 Y–Mg (3.45 Å), 5.1 Sc–Ag (2.93 Å) and 5.1 Sc–Mg (3.39 Å) bonds per nm², for the two new faces together.", "The slab is bare and stoichiometric. A learned potential (PET-OMat) chose its cut and starting positions, from which r²SCAN relaxed it."], "caution": "Some of these results are doubtful; see the notes after them.", "structure": {"cell": {"a": 4.816, "c": 23.899}, "sites": [["Y", "3a", 0, 0, 0], ["Sc", "3b", 0, 0, 0.5], ["Mg", "6c", 0, 0, 0.2478], ["Ag", "6c", 0, 0, 0.1278], ["Ag", "6c", 0, 0, 0.3806]], "relaxed_in": "r²SCAN", "starting_structure": "a calculated one from the Alexandria database", "slab": {"atoms": 48, "thickness_A": 12.3, "surface_cell": {"a": 4.82, "b": 16.17, "gamma": 90.0}}}, "values": {"surface_energy_J_per_m2": null, "work_function_eV": null}, "ground_state": {"method": "r²SCAN", "program": "dft", "energy_above_hull_meV_per_atom": 4, "magnetic_order": "none"}, "notes_on_the_results": {"notes": ["More than 3.5 Å below the face, neighbouring atoms move 0.5 Å against each other as the slab relaxes, so it may no longer be a piece of this crystal. So its figures are unreliable, and none is given as a value."], "on_the_method": {"known_error": "None applies, since it gives no value."}}, "run_times": {"this_property": ["The learned potential PET-OMat, first guess at the structure, which DFT may not use (8 atoms): 8 s on 4 vCPUs (AMD EPYC).", "The learned potential PET-OMat, screening and relaxations of candidate slabs, 3 runs (at most 112 atoms): from 22 s (1 face) to 2.2 min (15 faces) on 16 vCPUs, summing to 3.5 min.", "r²SCAN relaxation in a fixed cell, 5 runs (cell with vacuum): from 29 s (16 atoms, 64 k-points, 4 steps) to 3.4 min (48 atoms, 24 k-points, 6 steps) on 16 vCPUs, summing to 7.2 min.", "r²SCAN single point, 10 runs: from 11 s (16 atoms, 144 k-points, cell with vacuum) to 1.8 min (40 atoms, 48 k-points, cell with vacuum) on 16 vCPUs, summing to 9.5 min.", "Together these used 5.4 vCPU-hours.", "These runs were for 5 cuts of its faces together."]}}